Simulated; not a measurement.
{"formula": "Hf3NbMn4", "space_group": "Pmmm", "property": "relaxed structure and formation energy", "method": {"name": "r²SCAN", "program": "dft", "known_error": "On magnetic metals in our tests, it missed measured formation enthalpies by 0.08 eV per atom and volumes by 2% on average. Its competing phases and elements may have used any of our builds. Put on one zero, their energies agreed within 0.13 meV per atom in nine of ten, but about one magnetic run in fifty ended in another state."}, "notes": ["A learned potential took the relaxation's first steps, and DFT finished it. No distortion of lower symmetry was looked for, except any that an order of spins or orbitals brings, so the crystal may be unstable against one.", "The values with spin–orbit coupling rest on a further run, with no atom moved and the spins started along c. All the others leave it out.", "The hull is built from a list of measured and predicted phases of these elements, in the same method. Most of those were relaxed by a learned potential and then loosely by DFT, which in a few left the potential's cell as it was.", "In our tests the cohesive energies of 22 transition metals missed by 0.4 eV per atom on average, and a compound carries its elements' errors in proportion.", "The states at the Fermi level are averaged over about 0.1 eV.", "A label such as Hf1 counts that element's sites, in the structure's order.", "The formation energy is relative to hcp Hf, bcc Nb and antiferromagnetic δ-Mn (lower in r²SCAN than its usual form).", "Our list of phases has no other structure of this formula, so none was compared.", "r²SCAN can give a metal moments that are too large, or that the real one lacks, and can choose the wrong order.", "r²SCAN's large moments on Mn made several metals' volumes over 5% too large in our tests."], "caution": "Some of these results are doubtful; see the notes after them.", "structure": {"cell": {"a": 3.214, "b": 4.564, "c": 9.069}, "sites": [["Hf", "1a", 0, 0, 0], ["Hf", "2r", 0, 0.5, 0.2359], ["Nb", "1c", 0, 0, 0.5], ["Mn", "1f", 0.5, 0.5, 0], ["Mn", "1h", 0.5, 0.5, 0.5], ["Mn", "2s", 0.5, 0, 0.2721]], "relaxed_in": "r²SCAN", "before_relaxation": {"source": "a calculated one from the Alexandria database", "space_group": "Pmmm", "cell": {"a": 3.14, "b": 4.451, "c": 8.848}, "sites": [["Hf", "1a", 0, 0, 0], ["Hf", "2r", 0, 0.5, 0.2514], ["Nb", "1c", 0, 0, 0.5], ["Mn", "1f", 0.5, 0.5, 0], ["Mn", "1h", 0.5, 0.5, 0.5], ["Mn", "2s", 0.5, 0, 0.2606]]}}, "values": {"formation_energy_eV_per_atom": 0.015, "energy_above_hull_meV_per_atom": 158, "cohesive_energy_eV_per_atom": 4.79, "band_gap_eV": 0.0, "states_at_fermi_level_per_eV_per_atom": 0.83, "unenhanced_sommerfeld_coefficient_mJ_per_K2_per_mol_of_atoms": 1.95, "density_g_per_cm3": 10.59, "volume_Å3_per_atom": 16.63, "magnetic_order": "ferrimagnetic", "kind_of_order_is_decided_in_this_method": false, "net_moment_μB_per_formula_unit": 6.14, "formation_energy_with_spin_orbit_eV_per_atom": 0.005, "band_gap_with_spin_orbit_eV": 0.0, "states_at_fermi_level_with_spin_orbit_per_eV_per_atom": 0.85, "dimensions_of_bonding": 3, "is_polar": false, "nearest_neighbours_Å": {"Nb–Mn": 2.62, "Hf–Mn": 2.68}, "neighbours": {"Hf1": "8 Mn (4 at 2.79 and 4 at 2.94 Å) and 6 Hf (4 at 3.13 and 2 at 3.21 Å)", "Hf2": "8 Mn (2 at 2.68, 4 at 2.81 and 2 at 2.88 Å), 4 Hf (2 at 3.13 and 2 at 3.21 Å) and 2 Nb at 3.31 Å", "Nb": "8 Mn (4 at 2.62 and 4 at 2.79 Å), 2 Nb at 3.21 Å and 4 Hf at 3.31 Å", "Mn1": "8 Hf (4 at 2.68 and 4 at 2.79 Å) [cube]", "Mn2": "4 Nb at 2.79 Å, 4 Hf at 2.88 Å and 6 Mn (4 at 3.08 and 2 at 3.21 Å)", "Mn3": "2 Nb at 2.62 Å, 6 Hf (4 at 2.81 and 2 at 2.94 Å) and 4 Mn (2 at 3.08 and 2 at 3.21 Å)"}, "lowest_mixture_of_other_formulas": [{"formula": "HfMn2", "space_group": "P6_3/mmc", "share_of_atoms": 0.75, "formation_energy_eV_per_atom": -0.192, "structure_is_from": "the Materials Project"}, {"formula": "Hf", "share_of_atoms": 0.125}, {"formula": "Nb", "share_of_atoms": 0.125}], "energy_above_that_mixture_meV_per_atom": 158}, "notes_on_the_results": {"notes": ["The magnetic order is undecided, since the lowest states are too close to rank with confidence."]}, "run_times": {"relaxation_and_ground_state": ["The learned potential PET-OMat, first guess at the structure, which DFT may not use (8 atoms): 10 s on 4 vCPUs (AMD EPYC).", "r²SCAN single point, 3 runs (8 atoms, spin-polarised): from 89 s (288 k-points, light settings) to 5.6 min (72 k-points) on 4 vCPUs (Intel Xeon), summing to 9.2 min.", "r²SCAN single point, 5 runs (8 atoms, spin-polarised, light settings): from 88 s (378 k-points) to 2.9 min (360 k-points) on 16 vCPUs, summing to 11 min.", "r²SCAN relaxation, 11 runs: from 11 s (8 atoms, 288 k-points, 6 steps) to 3.5 min (16 atoms, 144 k-points, spin-polarised, 14 steps) on 16 vCPUs, summing to 17 min.", "r²SCAN single point, 16 runs (8 atoms, light settings): from 19 s (378 k-points) to 1.9 min (288 k-points, spin-polarised) on 4 vCPUs (Intel Xeon), summing to 15 min.", "r²SCAN single point, 28 runs (spin-polarised): from 17 s (8 atoms, 704 k-points) to 3.2 min (16 atoms, 216 k-points, light settings) on 16 vCPUs (Intel Xeon), summing to 29 min.", "r²SCAN single point, with its SCF unconverged, 2 runs (8 atoms, spin-polarised, light settings): 5.9 min (378 k-points) and 6.7 min (360 k-points) on 4 vCPUs (Intel Xeon).", "r²SCAN single point with band energies (8 atoms, 640 k-points, bands at 294 k-points, spin-polarised): 31 s on 16 vCPUs (Intel Xeon).", "r²SCAN single point with density of states (8 atoms, 180 k-points, 1,440-point k-mesh for the density of states, spin-polarised): 19 s on 16 vCPUs (Intel Xeon).", "r²SCAN+SOC single point with density of states (8 atoms, 180 k-points, 1,440-point k-mesh for the density of states): 65 s on 16 vCPUs (Intel Xeon).", "Together these used 18 vCPU-hours."]}}